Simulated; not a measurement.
{"material": "In₀.₁₈₇₅Al₀.₆₂₅Ga₀.₁₈₇₅N/Al₀.₅₆₂₅Ga₀.₄₃₇₅N on GaN(0001)", "family": "junctions of wurtzite nitrides and oxides", "design": {"substrate": "GaN", "face": "0001", "first": "In0.1875Al0.625Ga0.1875N", "second": "Al0.5625Ga0.4375N"}, "junction": "In₀.₁₈₇₅Al₀.₆₂₅Ga₀.₁₈₇₅N/Al₀.₅₆₂₅Ga₀.₄₃₇₅N on GaN(0001)", "substrate": "GaN", "face": "0001", "method": "VASP. Each layer is strained to the substrate's lattice and relaxed in r²SCAN+rVV10. Its band edges are HSE06's, plus the shift that spin–orbit coupling gives the valence edge in r²SCAN. A superlattice of the two, relaxed in r²SCAN, lines them up. An alloy's conduction edge is the centre of its lowest unfolded valley.", "check_against_measurements": {"summary": "Against ten measured wurtzite junctions, all with GaN or ZnO as one side, changes in the barrier for holes were worse than predicting none. That comes from ScAlN on GaN, which missed a second-hand value (Jin et al., 2020, as quoted by Lonergan et al., 2026) by 0.79 eV. Our DFT code gives the same barrier within 0.01, and the cause is unchecked. Scandium was left out of these rules after that was seen. The other nine missed by 0.07 on average, where their measured barriers average only 0.11 and none is over 0.25, so they miss the bar too. Of four barriers for electrons, two came out at about half the measured value, and one at over twice it. Larger barriers are unchecked, and the gaps weren't scored.", "properties": {"barrier for electrons": {"bar": "missed, with only four measured junctions against the six needed, which were 0.18 eV off on barriers that average 0.33", "least_change_taken_as_resolved": "0.35 eV"}, "barrier for holes": {"bar": "missed, with an error in a change of 0.25 eV, or 0.09 without one junction with scandium, where predicting no change has 0.17 and the bar is half of that", "least_change_taken_as_resolved": "0.35 eV"}}, "failed": {"barrier for holes, counting one junction with scandium, which was then left out of the family": "an error in a change of 0.25 eV, against a bar of 0.09 and 0.17 for predicting no change"}}, "limits": "The atoms are at rest and the interfaces abrupt. Each layer is taken as coherent and uniform, whether or not it could be grown so. This method's gaps are mostly too small, by up to about 0.3 eV in cubic III–V compounds, 0.5 in cubic II–VI ones and 0.9 in ZnO, so it can close a narrow gap that is really open. On this polar face the layers' polarisation gives them fields. The barriers are the steps at the interfaces, without those. An alloy's small cell can split its top valence bands without any strain, which lifts its valence edge. The small cell also mixes the valleys, so the conduction edge can lie 0.3 eV above the cell's lowest level, and is then uncertain by about 0.1. The line-up is the mean over two cuts of the alloy's cell, of which the first is shown.", "definition": "A barrier is the step in energy that a carrier meets in passing from the first layer into the second, as the mean of the superlattice's two interfaces. For electrons it is the second layer's conduction edge less the first's, and for holes the first layer's valence edge less the second's.", "barriers_eV": {"HSE06": {"electrons": 0.496, "holes": 0.055}, "HSE06 with spin–orbit coupling": {"electrons": 0.496, "holes": 0.057}}, "alignment_as_calculated": "of type I, with both carriers in the first layer, though its smaller barrier is near enough to zero for the method's error to change the type", "fields_along_0001_in_the_superlattices_layers_MV_per_cm": [-2.1, 1.7], "first_layer": {"material": "In0.1875Al0.625Ga0.1875N", "cell": "one special quasirandom structure of 32 atoms", "unstrained_a_by_Vegards_law_A": 3.199, "mean_strain_in_plane_percent": -0.53, "strain_along_growth_axis_percent": 0.56, "mean_tensile_stress_in_plane_GPa": -2.1, "mean_bond_lengths_A": {"Al–N": 1.906, "Ga–N": 1.951, "In–N": 2.095}, "band_gap_eV": {"HSE06": 3.666, "HSE06 with spin–orbit coupling": 3.664}, "HSE06_valleys_above_conduction_edge_eV": {"Γ": [0.0], "U": [1.85, 1.79, 1.8], "K": [2.31], "M": [2.69, 2.71, 2.66]}, "r2SCAN_splitting_of_top_two_valence_bands_by_strain_and_the_cells_low_symmetry_eV": 0.044, "structure_before_relaxing": {"cell_A": [[6.364, 0.0, 0.0], [-3.182, 5.511, 0.0], [0.0, 0.0, 10.331]], "symbols": ["In", "N", "Ga", "N", "Al", "N", "Al", "N", "Ga", "N", "In", "N", "Al", "N", "Al", "N", "Al", "N", "Al", "N", "Al", "N", "In", "N", "Al", "N", "Al", "N", "Al", "N", "Ga", "N"], "positions_A": [[0.0, 1.837, 1.291], [0.0, 1.837, 3.228], [1.591, 0.919, 3.874], [1.591, 0.919, 0.646], [0.0, 1.837, 6.457], [0.0, 1.837, 8.394], [1.591, 0.919, 9.04], [1.591, 0.919, 5.811], [-1.591, 4.593, 1.291], [-1.591, 4.593, 3.228], [0.0, 3.674, 3.874], [0.0, 3.674, 0.646], [-1.591, 4.593, 6.457], [-1.591, 4.593, 8.394], [0.0, 3.674, 9.04], [0.0, 3.674, 5.811], [3.182, 1.837, 1.291], [3.182, 1.837, 3.228], [4.773, 0.919, 3.874], [4.773, 0.919, 0.646], [3.182, 1.837, 6.457], [3.182, 1.837, 8.394], [4.773, 0.919, 9.04], [4.773, 0.919, 5.811], [1.591, 4.593, 1.291], [1.591, 4.593, 3.228], [3.182, 3.674, 3.874], [3.182, 3.674, 0.646], [1.591, 4.593, 6.457], [1.591, 4.593, 8.394], [3.182, 3.674, 9.04], [3.182, 3.674, 5.811]]}, "structure_after_relaxing": {"cell_A": [[6.364, 0.0, 0.0], [-3.182, 5.511, 0.0], [0.0, 0.0, 10.356]], "symbols": ["In", "N", "Ga", "N", "Al", "N", "Al", "N", "Ga", "N", "In", "N", "Al", "N", "Al", "N", "Al", "N", "Al", "N", "Al", "N", "In", "N", "Al", "N", "Al", "N", "Al", "N", "Ga", "N"], "positions_A": [[0.042, 1.847, 1.301], [-0.034, 1.714, 3.404], [1.595, 0.897, 3.937], [1.748, 0.907, 0.526], [0.007, 1.821, 6.484], [0.117, 1.892, 8.384], [1.614, 0.928, 8.987], [1.592, 0.892, 5.898], [-1.584, 4.615, 1.213], [-1.727, 4.636, 3.168], [-0.018, 3.715, 3.945], [0.056, 3.811, 0.542], [-1.615, 4.586, 6.515], [-1.576, 4.608, 8.42], [0.018, 3.683, 8.979], [-0.016, 3.675, 6.053], [3.175, 1.836, 1.329], [3.202, 1.856, 3.268], [4.759, 0.895, 3.916], [4.649, 0.858, 0.792], [3.168, 1.848, 6.414], [3.058, 1.886, 8.284], [4.743, 0.915, 9.043], [4.762, 0.901, 5.858], [1.6, 4.597, 1.298], [1.705, 4.654, 3.2], [3.175, 3.687, 3.865], [3.146, 3.643, 0.673], [1.608, 4.572, 6.466], [1.585, 4.468, 8.328], [3.17, 3.657, 9.046], [3.188, 3.68, 5.795]]}}, "second_layer": {"material": "Al0.5625Ga0.4375N", "cell": "one special quasirandom structure of 32 atoms", "unstrained_a_by_Vegards_law_A": 3.137, "mean_strain_in_plane_percent": 1.43, "strain_along_growth_axis_percent": -0.57, "mean_tensile_stress_in_plane_GPa": 6.7, "mean_bond_lengths_A": {"Al–N": 1.907, "Ga–N": 1.958}, "band_gap_eV": {"HSE06": 4.216, "HSE06 with spin–orbit coupling": 4.217}, "HSE06_valleys_above_conduction_edge_eV": {"Γ": [0.0], "U": [1.55, 1.55, 1.56], "K": [2.13], "M": [2.16, 2.17, 2.17]}, "r2SCAN_splitting_of_top_two_valence_bands_by_strain_and_the_cells_low_symmetry_eV": 0.149, "structure_before_relaxing": {"cell_A": [[6.364, 0.0, 0.0], [-3.182, 5.511, 0.0], [0.0, 0.0, 10.038]], "symbols": ["Al", "N", "Al", "N", "Ga", "N", "Al", "N", "Ga", "N", "Al", "N", "Al", "N", "Ga", "N", "Al", "N", "Ga", "N", "Al", "N", "Ga", "N", "Ga", "N", "Al", "N", "Al", "N", "Ga", "N"], "positions_A": [[0.0, 1.837, 1.255], [0.0, 1.837, 3.137], [1.591, 0.919, 3.764], [1.591, 0.919, 0.627], [0.0, 1.837, 6.274], [0.0, 1.837, 8.156], [1.591, 0.919, 8.783], [1.591, 0.919, 5.646], [-1.591, 4.593, 1.255], [-1.591, 4.593, 3.137], [0.0, 3.674, 3.764], [0.0, 3.674, 0.627], [-1.591, 4.593, 6.274], [-1.591, 4.593, 8.156], [0.0, 3.674, 8.783], [0.0, 3.674, 5.646], [3.182, 1.837, 1.255], [3.182, 1.837, 3.137], [4.773, 0.919, 3.764], [4.773, 0.919, 0.627], [3.182, 1.837, 6.274], [3.182, 1.837, 8.156], [4.773, 0.919, 8.783], [4.773, 0.919, 5.646], [1.591, 4.593, 1.255], [1.591, 4.593, 3.137], [3.182, 3.674, 3.764], [3.182, 3.674, 0.627], [1.591, 4.593, 6.274], [1.591, 4.593, 8.156], [3.182, 3.674, 8.783], [3.182, 3.674, 5.646]]}, "structure_after_relaxing": {"cell_A": [[6.364, 0.0, 0.0], [-3.182, 5.511, 0.0], [0.0, 0.0, 10.066]], "symbols": ["Al", "N", "Al", "N", "Ga", "N", "Al", "N", "Ga", "N", "Al", "N", "Al", "N", "Ga", "N", "Al", "N", "Ga", "N", "Al", "N", "Ga", "N", "Ga", "N", "Al", "N", "Al", "N", "Ga", "N"], "positions_A": [[0.008, 1.834, 1.248], [0.039, 1.856, 3.154], [1.594, 0.922, 3.758], [1.594, 0.955, 0.634], [0.009, 1.836, 6.264], [0.036, 1.815, 8.214], [1.596, 0.917, 8.791], [1.628, 0.901, 5.65], [-1.592, 4.598, 1.264], [-1.593, 4.593, 3.229], [-0.002, 3.669, 3.766], [-0.003, 3.639, 0.668], [-1.591, 4.597, 6.245], [-1.592, 4.638, 8.152], [-0.004, 3.68, 8.779], [-0.002, 3.709, 5.663], [3.175, 1.836, 1.251], [3.143, 1.86, 3.15], [4.77, 0.926, 3.756], [4.771, 0.957, 0.694], [3.175, 1.838, 6.261], [3.143, 1.815, 8.158], [4.765, 0.919, 8.789], [4.739, 0.904, 5.709], [1.593, 4.589, 1.264], [1.594, 4.55, 3.217], [3.184, 3.667, 3.775], [3.185, 3.636, 0.659], [1.592, 4.587, 6.244], [1.59, 4.594, 8.14], [3.184, 3.674, 8.77], [3.185, 3.669, 5.682]]}}, "superlattice_before_relaxing": {"cell_A": [[6.364, 0.0, 0.0], [-3.182, 5.511, 0.0], [0.0, 0.0, 30.633]], "symbols": ["In", "N", "Ga", "N", "Al", "N", "Al", "N", "Ga", "N", "In", "N", "Al", "N", "Al", "N", "Al", "N", "Al", "N", "Al", "N", "In", "N", "Al", "N", "Al", "N", "Al", "N", "Ga", "N", "In", "N", "Ga", "N", "Ga", "N", "In", "N", "Al", "N", "Al", "N", "Al", "N", "Al", "N", "Al", "N", "Al", "N", "Ga", "N", "Al", "N", "Ga", "N", "Al", "N", "Al", "N", "Ga", "N", "Al", "N", "Ga", "N", "Al", "N", "Ga", "N", "Ga", "N", "Al", "N", "Al", "N", "Ga", "N", "Al", "N", "Al", "N", "Ga", "N", "Al", "N", "Al", "N", "Ga", "N", "Ga", "N", "Al", "N"], "positions_A": [[0.042, 1.847, 1.301], [-0.034, 1.714, 3.404], [1.595, 0.897, 3.937], [1.748, 0.907, 0.526], [0.007, 1.821, 6.484], [0.117, 1.892, 8.384], [1.614, 0.928, 8.987], [1.592, 0.892, 5.898], [-1.584, 4.615, 1.213], [-1.727, 4.636, 3.168], [-0.018, 3.715, 3.945], [0.056, 3.811, 0.542], [-1.615, 4.586, 6.515], [-1.576, 4.608, 8.42], [0.018, 3.683, 8.979], [-0.016, 3.675, 6.053], [3.175, 1.836, 1.329], [3.202, 1.856, 3.268], [4.759, 0.895, 3.916], [4.649, 0.858, 0.792], [3.168, 1.848, 6.414], [3.058, 1.886, 8.284], [4.743, 0.915, 9.043], [4.762, 0.901, 5.858], [1.6, 4.597, 1.298], [1.705, 4.654, 3.2], [3.175, 3.687, 3.865], [3.146, 3.643, 0.673], [1.608, 4.572, 6.466], [1.585, 4.468, 8.328], [3.17, 3.657, 9.046], [3.188, 3.68, 5.795], [0.042, 1.847, 11.656], [-0.034, 1.714, 13.759], [1.595, 0.897, 14.293], [1.748, 0.907, 10.882], [-1.584, 4.615, 11.568], [-1.727, 4.636, 13.524], [-0.018, 3.715, 14.301], [0.056, 3.811, 10.898], [3.175, 1.836, 11.684], [3.202, 1.856, 13.624], [4.759, 0.895, 14.272], [4.649, 0.858, 11.148], [1.6, 4.597, 11.653], [1.705, 4.654, 13.556], [3.175, 3.687, 14.22], [3.146, 3.643, 11.029], [0.008, 1.834, 16.781], [0.039, 1.856, 18.688], [1.594, 0.922, 19.291], [1.594, 0.955, 16.168], [0.009, 1.836, 21.797], [0.036, 1.815, 23.747], [1.596, 0.917, 24.324], [1.628, 0.901, 21.183], [-1.592, 4.598, 16.797], [-1.593, 4.593, 18.762], [-0.002, 3.669, 19.299], [-0.003, 3.639, 16.201], [-1.591, 4.597, 21.778], [-1.592, 4.638, 23.685], [-0.004, 3.68, 24.313], [-0.002, 3.709, 21.196], [3.175, 1.836, 16.784], [3.143, 1.86, 18.684], [4.77, 0.926, 19.289], [4.771, 0.957, 16.228], [3.175, 1.838, 21.794], [3.143, 1.815, 23.691], [4.765, 0.919, 24.322], [4.739, 0.904, 21.243], [1.593, 4.589, 16.797], [1.594, 4.55, 18.751], [3.184, 3.667, 19.308], [3.185, 3.636, 16.192], [1.592, 4.587, 21.777], [1.59, 4.594, 23.673], [3.184, 3.674, 24.303], [3.185, 3.669, 21.215], [0.008, 1.834, 26.847], [0.039, 1.856, 28.754], [1.594, 0.922, 29.357], [1.594, 0.955, 26.234], [-1.592, 4.598, 26.864], [-1.593, 4.593, 28.828], [-0.002, 3.669, 29.365], [-0.003, 3.639, 26.267], [3.175, 1.836, 26.85], [3.143, 1.86, 28.75], [4.77, 0.926, 29.356], [4.771, 0.957, 26.294], [1.593, 4.589, 26.863], [1.594, 4.55, 28.817], [3.184, 3.667, 29.375], [3.185, 3.636, 26.258]]}, "superlattice_after_relaxing": {"cell_A": [[6.364, 0.0, 0.0], [-3.182, 5.511, 0.0], [0.0, 0.0, 30.633]], "symbols": ["In", "N", "Ga", "N", "Al", "N", "Al", "N", "Ga", "N", "In", "N", "Al", "N", "Al", "N", "Al", "N", "Al", "N", "Al", "N", "In", "N", "Al", "N", "Al", "N", "Al", "N", "Ga", "N", "In", "N", "Ga", "N", "Ga", "N", "In", "N", "Al", "N", "Al", "N", "Al", "N", "Al", "N", "Al", "N", "Al", "N", "Ga", "N", "Al", "N", "Ga", "N", "Al", "N", "Al", "N", "Ga", "N", "Al", "N", "Ga", "N", "Al", "N", "Ga", "N", "Ga", "N", "Al", "N", "Al", "N", "Ga", "N", "Al", "N", "Al", "N", "Ga", "N", "Al", "N", "Al", "N", "Ga", "N", "Ga", "N", "Al", "N"], "positions_A": [[0.007, 1.829, 1.305], [-0.034, 1.723, 3.41], [1.604, 0.912, 3.927], [1.736, 0.908, 0.596], [0.01, 1.831, 6.468], [0.12, 1.899, 8.368], [1.615, 0.932, 8.964], [1.594, 0.902, 5.889], [-1.599, 4.616, 1.251], [-1.725, 4.644, 3.195], [0.0, 3.729, 3.923], [0.043, 3.809, 0.63], [-1.614, 4.593, 6.493], [-1.575, 4.613, 8.399], [0.019, 3.689, 8.957], [-0.014, 3.683, 6.037], [3.187, 1.84, 1.308], [3.221, 1.864, 3.256], [4.765, 0.908, 3.925], [4.641, 0.862, 0.665], [3.167, 1.856, 6.403], [3.058, 1.892, 8.271], [4.746, 0.92, 9.016], [4.762, 0.908, 5.859], [1.606, 4.616, 1.275], [1.718, 4.684, 3.184], [3.177, 3.697, 3.857], [3.145, 3.648, 0.665], [1.607, 4.577, 6.455], [1.586, 4.472, 8.315], [3.173, 3.663, 9.025], [3.184, 3.686, 5.786], [0.046, 1.85, 11.623], [-0.03, 1.713, 13.726], [1.601, 0.906, 14.262], [1.75, 0.906, 10.857], [-1.581, 4.618, 11.546], [-1.721, 4.637, 13.511], [-0.009, 3.711, 14.271], [0.057, 3.815, 10.877], [3.178, 1.836, 11.649], [3.204, 1.855, 13.582], [4.758, 0.899, 14.224], [4.652, 0.861, 11.122], [1.603, 4.6, 11.624], [1.708, 4.655, 13.527], [3.175, 3.68, 14.178], [3.15, 3.647, 11.009], [-0.012, 1.8, 16.813], [0.028, 1.827, 18.713], [1.594, 0.913, 19.307], [1.594, 0.936, 16.228], [0.01, 1.831, 21.811], [0.036, 1.812, 23.758], [1.594, 0.913, 24.34], [1.631, 0.896, 21.196], [-1.624, 4.581, 16.847], [-1.61, 4.581, 18.798], [-0.003, 3.655, 19.298], [-0.008, 3.627, 16.378], [-1.588, 4.591, 21.792], [-1.589, 4.636, 23.695], [-0.005, 3.675, 24.332], [-0.001, 3.702, 21.2], [3.182, 1.833, 16.776], [3.146, 1.858, 18.682], [4.764, 0.915, 19.32], [4.756, 0.936, 16.16], [3.172, 1.829, 21.82], [3.142, 1.809, 23.71], [4.768, 0.917, 24.34], [4.734, 0.897, 21.265], [1.615, 4.586, 16.823], [1.607, 4.544, 18.772], [3.182, 3.655, 19.347], [3.181, 3.625, 16.102], [1.587, 4.58, 21.799], [1.587, 4.591, 23.689], [3.185, 3.672, 24.31], [3.182, 3.659, 21.242], [0.008, 1.836, 26.875], [0.037, 1.863, 28.789], [1.616, 0.926, 29.357], [1.59, 0.956, 26.247], [-1.596, 4.597, 26.877], [-1.598, 4.595, 28.837], [0.005, 3.696, 29.377], [-0.004, 3.637, 26.283], [3.175, 1.84, 26.85], [3.145, 1.872, 28.736], [4.749, 0.923, 29.36], [4.774, 0.96, 26.306], [1.597, 4.589, 26.866], [1.6, 4.554, 28.809], [3.178, 3.666, 29.388], [3.187, 3.637, 26.257]]}, "run_times": ["r²SCAN+rVV10 relaxation of a strained layer in VASP, 2 runs (32 atoms): 921 to 1,131 s each on 16 vCPUs (AMD EPYC).", "r²SCAN and HSE06 levels of a strained layer in VASP, 2 runs (32 atoms): 1,103 to 1,163 s each on 16 vCPUs (AMD EPYC, Intel Xeon).", "r²SCAN levels of a strained layer, without and with spin–orbit coupling, in VASP, 2 runs (32 atoms): 487 to 733 s each on 16 vCPUs (AMD EPYC).", "r²SCAN relaxation of the superlattice in VASP, 2 runs (96 atoms): 1,085 to 1,252 s each on 60 vCPUs (AMD EPYC, Intel Xeon)."]}